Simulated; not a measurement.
{"formula": "LaCu4In", "space_group": "F-43m", "property": "Bader charges", "method": {"name": "r²SCAN, with Bader's analysis of the density", "program": "our DFT code", "known_error": "In our tests on over 100 crystals, our DFT code's and VASP's mean charges of an element differed by 0.01 e in the median, and by about 0.3 e at most, in perchlorates, where our DFT code's match a calculation with all the electrons."}, "notes": ["A Bader charge is not an oxidation state: in a salt it's usually smaller, and in an alloy it also counts how the atoms share the space.", "Our own script averages the atoms' charges, and gives any maximum of the density on a bond between two like atoms of a non-metal or metalloid to those atoms.", "The remaining notes are on the crystal's structure and ground state.", "In an intermetallic compound, boride, carbide or silicide of a transition metal, the gap in r²SCAN can be too wide as well as too narrow."], "caution": "The crystal's structure or ground state is in some doubt; see the notes after the results.", "values": {"mean_charges_e": {"La": 1.36, "Cu": -0.3, "In": -0.14}, "mean_basin_volumes_Å3": {"La": 19.8, "Cu": 14.7, "In": 21.3}}, "structure": {"cell": {"a": 7.363}, "sites": [["La", "4a", 0, 0, 0], ["Cu", "16e", 0.6234, 0.6234, 0.6234], ["In", "4c", 0.25, 0.25, 0.25]], "relaxed_in": "r²SCAN", "starting_structure": "a calculated one from the Open Quantum Materials Database"}, "ground_state": {"method": "r²SCAN", "program": "our DFT code", "energy_above_hull_meV_per_atom": 38, "magnetic_order": "none"}, "notes_on_the_results": {"notes": ["The remaining notes are on the crystal's structure and ground state.", "Learned potentials relaxed some other structures of this formula and put them higher, and DFT didn't calculate them, so one may still be lower."]}, "run_times": {"this_property": ["Our DFT code, r²SCAN single point with Bader charges (6 atoms, 7×7×7 k-mesh): 7 s on 4 vCPUs (AMD EPYC)."]}}